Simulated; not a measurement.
{"formula": "OsOBrCl", "space_group": "Imm2", "property": "orbital make-up of the electronic states", "method": {"name": "r²SCAN+rVV10, with Löwdin's projections of the states", "program": "our DFT code", "known_error": "In our tests on 61 crystals, our DFT code and VASP agreed within 0.05 eV on a centre and 1 point on a share nine times in ten, but another choice of orbitals often changes a share by 10 to 60% of itself, and typically moves a centre by 0.1 eV, or by 0.3 for an early metal's d and 0.7 for a metal's p."}, "notes": ["Our DFT code projects the states on free atoms' orbitals, made orthogonal by Löwdin's method, and our own script averages over energy, so counts and shares are approximate.", "A shell's centre is the mean energy of the middle 80% of its filled states, over all its element's atoms, and its marks are the means around their 10% and 90% points. Its count includes its share of the bonds, so a formally empty shell has one too.", "What a shell has below the lowest energy that is counted, as in the 2s bands of N, O and F, is left out, so its count can be short.", "Energies are from the valence-band top, and states are counted down to −12 eV. A shell may have gaps between its marks, so its centre is a mean and needn't be a level. Weight in a distant band can pull a mark far out, and the centre too.", "The shares of the highest filled and the lowest empty state are means over any states that are degenerate with them. Those within 0.3 eV can differ, since a flatter band nearby can outweigh that state.", "The rest of the states lies in shells that aren't named, such as most elements' outer s, or in no orbital, as between the atoms. Most metals' empty p shells aren't projected on, so their neighbours' counts and shares take in part of that weight.", "These states are calculated without spin–orbit coupling, which would split Br 4p and Os 5d.", "The remaining notes are on the crystal's structure and ground state.", "Without a U, the gap in r²SCAN+rVV10 of a compound with moments on an open d shell can be several times too narrow.", "The magnetic orders were compared without spin–orbit coupling, which is strong on Os, and can change which is lowest.", "r²SCAN+rVV10 can choose the wrong magnetic order, or give one to a crystal that really has none."], "caution": "The crystal's structure or ground state is in some doubt; see the notes after the results.", "structure": {"cell": {"a": 3.679, "b": 3.699, "c": 11.446}, "sites": [["Os", "2a", 0, 0, 0], ["O", "2b", 0, 0.5, 0.0011], ["Br", "2b", 0, 0.5, 0.3513], ["Cl", "2b", 0, 0.5, 0.6374]], "relaxed_in": "r²SCAN+rVV10", "starting_structure": "a calculated one from the Open Quantum Materials Database"}, "values": {"filled_shells": {"Os 5d": {"electrons_per_atom": 6.1, "centre_eV": -3.54, "lower_mark_eV": -7.0, "upper_mark_eV": -0.6}, "O 2p": {"electrons_per_atom": 4.8, "centre_eV": -5.43, "lower_mark_eV": -8.4, "upper_mark_eV": -2.1}, "Br 4p": {"electrons_per_atom": 5.1, "centre_eV": -4.0, "lower_mark_eV": -6.4, "upper_mark_eV": -1.9}, "Cl 3p": {"electrons_per_atom": 5.3, "centre_eV": -4.47, "lower_mark_eV": -6.5, "upper_mark_eV": -2.3}}, "shares_within_0.3_eV_of_the_valence_band_top_percent": {"Os 5d": 59, "O 2p": 28, "Br 4p": 6, "Cl 3p": 5, "the rest": 2}, "shares_within_0.3_eV_of_the_conduction_band_bottom_percent": {"Os 5d": 64, "O 2p": 29, "Br 4p": 2, "Cl 3p": 2, "the rest": 3}, "shares_of_the_highest_filled_state_percent": {"Os 5d": 58, "O 2p": 33, "Br 4p": 4, "Cl 3p": 4, "the rest": 2}, "shares_of_the_lowest_empty_state_percent": {"Os 5d": 65, "O 2p": 27, "Br 4p": 2, "Cl 3p": 2, "the rest": 3}}, "ground_state": {"method": "r²SCAN+rVV10", "program": "our DFT code", "energy_above_hull_meV_per_atom": 2, "magnetic_order": "antiferromagnetic"}, "notes_on_the_results": {"notes": ["The remaining notes are on the crystal's structure and ground state.", "By the formula's charges, its Os has four 5d electrons, and in an octahedron spin–orbit coupling usually leaves such an ion with no moment (J = 0). So the real crystal may well have no moments on Os, and no order of them. In our tests K₂OsBr₆ and Ba₂YIrO₆ kept their moments even with the coupling, though both are really non-magnetic (Warzanowski et al., doi:10.1103/PhysRevB.108.125120, 2023; and Hammerath et al., arXiv:1707.06027, 2017)."]}, "run_times": {"this_property": ["Our DFT code, r²SCAN+rVV10 single point with density of states (8 atoms, 6×6×6 k-mesh, 1,584-point k-mesh for the density of states, spin-polarised): 1.7 min on 16 vCPUs (Intel Xeon)."]}}